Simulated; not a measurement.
{"formula": "Eu2ZnGe2OS6", "space_group": "P-42_1m", "property": "relaxed structure and ground state", "method": {"name": "RPBE", "program": "dft", "in_general": "The crystal is relaxed with density functional theory in a plane-wave PAW code, using RPBE, a GGA functional, with spin. DFT starts from a learned potential's guess (PET-MAD or PET-OMat) where that lies near the starting structure, and from the starting structure too where the guess goes far. A few collinear magnetic orders are tried wherever a moment survives, and the relaxation keeps the starting symmetry unless such an order lowers it. All this is at 0 K, for perfectly ordered crystals, without zero-point energy, spin–orbit coupling, a Hubbard U or long-range dispersion forces.", "caveats": ["The ground state's runs didn't search the filling of the open d or f shell, so a state of lower energy, perhaps with a gap, may have been missed."]}, "notes": ["Eu's 4f electrons are in the valence. Functionals often place such levels poorly, and we haven't tested RPBE on them."], "caution": "Some of these results are doubtful; see the notes after them.", "values": {"volume_Å3_per_atom": 24.13, "density_g_per_cm3": 4.14, "formation_energy_eV_per_atom": -1.173, "band_gap_eV": 0.0, "magnetic_order": "antiferromagnetic", "net_spin_moment_μB_per_formula_unit": 0.0, "largest_atomic_spin_moment_μB": 6.79}, "structure": {"cell": {"a": 9.593, "c": 6.294}, "sites": [["Eu", "4e", 0.8415, 0.6585, 0.0009], ["Ge", "4e", 0.8733, 0.3733, 0.5739], ["Zn", "2b", 0.5, 0.5, 0.5], ["S", "8f", 0.6766, 0.4368, 0.7452], ["S", "4e", 0.8669, 0.3669, 0.2245], ["O", "2c", 0, 0.5, 0.6963]], "relaxed_in": "RPBE", "starting_structure": "a measured one from the Crystallography Open Database", "before_relaxation": {"space_group": "P-42_1m", "cell": {"a": 9.384, "c": 6.151}, "sites": [["Eu", "4e", 0.8422, 0.6578, 0.002], ["Ge", "4e", 0.8729, 0.3729, 0.5793], ["Zn", "2b", 0.5, 0.5, 0.5], ["S", "8f", 0.6759, 0.4372, 0.7482], ["S", "4e", 0.8651, 0.3651, 0.2311], ["O", "2c", 0, 0.5, 0.6976]]}}, "measured": ["The calculation began from the structure of COD 7249574 (Wang et al., CrystEngComm, 2024, doi:10.1039/D4CE01051E)."], "notes_on_the_results": {"notes": ["Relaxed Eu₂ZnGe₂OS₆: space group P-42_1m, 24 atoms in the primitive cell, 24.13 Å³ per atom, 4.14 g/cm³", "Neighbours: Eu has 1 O at 2.88 Å and 7 S at 3.10 to 3.16 Å. Ge has 1 O at 1.88 Å and 3 S (1 at 2.20 and 2 at 2.26 Å) [GeOS₃ tetrahedron, angles 100 to 117°]. Zn has 4 S at 2.37 Å [ZnS₄ tetrahedron, angles 99 to 115°]. S1 has 1 Ge at 2.26 Å, 1 Zn at 2.37 Å (Ge–S–Zn 111°) and 2 Eu at 3.10 and 3.12 Å. S2 has 1 Ge at 2.20 Å and 3 Eu (2 at 3.14 and 1 at 3.16 Å). O has 2 Ge at 1.88 Å (132° apart) and 2 Eu at 2.88 Å. The shortest Ge–Ge distance is 3.44 Å, Ge–Zn 3.81 Å and Eu–Ge 3.85 Å.", "Formation energy: −1.173 eV per atom, from hcp Eu (space group P6_3/mmc, ferromagnetic in RPBE; RPBE puts this form 24 meV per atom lower than bcc Eu), hcp Zn (space group P6_3/mmc), Ge (space group Fd-3m), O₂ molecules and orthorhombic S₈ (space group Fddd).", "Magnetism: undecided, since the lowest states are too close to rank with confidence. One has a net moment of 7.0 μB per formula unit, and the results here are for another, which is antiferromagnetic, with no net moment. Spins are parallel out to 4.30 Å, and opposed in all of the Eu–Eu pairs at 5.11 Å and in none at 6.29 Å. The spins form (100) layers 1.8 to 3.0 Å apart, two up and two down. The moments within atomic spheres, whose radii are about 0.4 of each atom's shortest bond and so grow with it, are Eu ±6.79 μB.", "This is the lowest state found from 11 collinear starts. On the structure relaxed from parallel spins, rougher runs with fewer k-points give the states these energies in meV per Eu, by the share of Eu–Eu pairs that are opposed: none at 4.30 Å, none at 5.11 Å, all at 6.29 Å and none at 7.22 Å, −0.9; none at 4.30 Å, half at 5.11 Å, all at 6.29 Å and all at 7.22 Å, −0.9; all at 4.30 Å, half at 5.11 Å, all at 6.29 Å and all at 7.22 Å, −0.8; none at 4.30 Å, all at 5.11 Å, all at 6.29 Å and none at 7.22 Å, −0.8; this order (none at 4.30 Å, all at 5.11 Å, none at 6.29 Å and none at 7.22 Å), −0.7; parallel, 0. With the full k-points, and relaxed only where that promised a gain, this state lies 0.9 meV per Eu below parallel spins. Relaxing this order promised next to no gain, so its structure is the one to which the parallel start relaxed. The order that is lowest in the list has no final run to set against this one, so the pattern of the opposed spins is in doubt. The list leaves out further states, from −0.7 up.", "Band gap (RPBE): none, or under 0.05 eV, as the valence and conduction bands touch or nearly do. The density of states at the Fermi level, averaged over about 0.1 eV, is 0.16 per eV per atom."], "on_the_method": {"caveats": ["Relaxing this order promised next to no gain, so its structure is the one to which the parallel start relaxed. The order that is lowest in the list has no final run to set against this one, so the pattern of the opposed spins is in doubt."]}}, "run_times": {"this_calculation": ["The learned potential PET-OMat, first guess at the structure, which DFT may not use (24 atoms): 8 s on 4 vCPUs (Intel Xeon).", "RPBE single point, 4 runs (24 atoms, spin-polarised): from 45 s (16 k-points) to 70 s (72 k-points, light settings) on 4 vCPUs (Intel Xeon), summing to 4.0 min.", "RPBE single point, 13 runs (spin-polarised): from 15 s (48 atoms, 3×3×3 k-mesh, light settings) to 81 s (24 atoms, 160 k-points) on 16 vCPUs, summing to 7.1 min.", "RPBE relaxation (24 atoms, 72 k-points, spin-polarised, 7 steps): 57 s on 16 vCPUs (Intel Xeon).", "RPBE single point with band energies, 2 runs (24 atoms, 160 k-points, spin-polarised): 73 s (bands at 27 k-points) and 6.7 min (bands at 94 k-points) on 16 vCPUs.", "Together these used 4.5 vCPU-hours."]}}